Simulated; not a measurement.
{"formula": "Sr2ZnBiP", "space_group": "P2_1/m", "property": "phonon spectrum", "method": {"name": "harmonic phonons by finite displacements in r²SCAN+rVV10", "program": "The DFT code for the forces and phonopy 4.13 for the interpolation, with our own scripts for the force constants and sums", "known_error": "In our tests of r²SCAN on insulators without moments, the highest optical frequency at Γ, without any longitudinal shift, was typically 1.3% from the measured one (91 crystals) and the entropy at 298 K 1.2% (62), with nine in ten within about 6 and 4%, but one soft polar mode was 30% too low."}, "notes": ["The force constants are from frozen waves at 8 distinct wavevectors, on a superlattice that is at least 8 Å across.", "The LO–TO splitting is from Born charges and ε∞ found by perturbation theory with r²SCAN.", "The optical frequencies at Γ are without the shift of the longitudinal modes.", "On a superlattice under 10 Å across the displacements may be off by 5% or more, since it has few of the long waves on which they rest.", "The sums over the modes are given whether or not the crystal survives to each temperature, and leave out anharmonicity and thermal expansion.", "An instability between the calculated wavevectors could be missed, as could a weak one to a uniform strain.", "The Debye temperature is that of a Debye spectrum with the same mean frequency, and can lie far from the usual one, which rests on the sound waves.", "The dispersion's lines are in the reciprocal axes of the conventional cell, and run from Γ up to the wave that doubles the primitive cell. A point with * is interpolated, which is least sure for the lowest branches, and can make a real mode imaginary. At ζ = 0 the longitudinal modes have their shift for that direction. On a superlattice under 10 Å across, a low mode with * can be off by half or more, as one was in our test of HfVGe.", "Wavevectors q are in the reciprocal axes of the conventional cell.", "The vibrations are calculated without spin–orbit coupling, which can shift them with such heavy atoms.", "The remaining notes are on the crystal's structure and ground state.", "Without spin–orbit coupling, the gap in r²SCAN+rVV10 of a compound of Pb, Bi or Po can be far wider than the real one, as it is in PbTe and Bi₂Te₃.", "With spin–orbit coupling a gap in r²SCAN+rVV10 is usually too narrow, so it needn't be nearer the real one than the gap without."], "structure": {"cell": {"a": 7.585, "b": 4.484, "c": 9.378, "beta": 106.74}, "sites": [["Sr", "2e", 0.1946, 0.25, 0.3932], ["Sr", "2e", 0.2259, 0.25, 0.9733], ["Zn", "2e", 0.5191, 0.25, 0.74], ["Bi", "2e", 0.6938, 0.25, 0.3014], ["P", "2e", 0.8286, 0.25, 0.8235]], "relaxed_in": "r²SCAN+rVV10", "starting_structure": "a calculated one from the Alexandria database"}, "values": {"has_imaginary_modes": false, "highest_frequency_cm-1": 386, "optical_frequencies_at_gamma_cm-1": [41, 45, 51, 65, 69, 69, 75, 78, 89, 93, 100, 100, 101, 104, 110, 131, 147, 148, 152, 168, 172, 218, 219, 225, 228, 357, 370], "highest_longitudinal_frequency_at_gamma_cm-1": 386, "frequencies_at_zone_boundary_cm-1": {"q = (0, 0, 1/2)": [24, 34, 37, 39, 51, 54, 66, 66, 66, 73, 77, 84, 90, 96, 103, 104, 105, 111, 138, 143, 148, 148, 166, 173, 227, 227, 235, 237, 363, 370], "q = (1/2, 0, 0)": [26, 34, 36, 44, 51, 58, 58, 66, 70, 81, 85, 86, 91, 99, 103, 103, 107, 111, 131, 147, 148, 148, 165, 174, 215, 225, 227, 227, 377, 379], "q = (1/2, 0, 1/2)": [39, 41, 46, 46, 50, 53, 56, 67, 70, 72, 78, 87, 95, 100, 103, 105, 107, 110, 135, 139, 147, 148, 165, 172, 223, 226, 228, 229, 374, 380], "q = (1/2, 1/2, 1/2)": [40, 40, 55, 55, 63, 63, 76, 76, 84, 84, 93, 93, 101, 101, 110, 110, 115, 115, 130, 130, 158, 158, 166, 166, 207, 207, 249, 249, 359, 359], "q = (1/2, 1/2, 0)": [41, 41, 53, 53, 64, 64, 74, 74, 86, 86, 94, 94, 98, 98, 108, 108, 115, 115, 132, 132, 155, 155, 173, 173, 207, 207, 248, 248, 359, 359], "q = (0, 1/2, 0)": [52, 52, 56, 56, 65, 65, 70, 70, 83, 83, 94, 94, 100, 100, 109, 109, 115, 115, 126, 126, 156, 156, 166, 166, 206, 206, 252, 252, 362, 362], "q = (0, 1/2, 1/2)": [54, 54, 58, 58, 64, 64, 69, 69, 84, 84, 98, 98, 104, 104, 105, 105, 113, 113, 127, 127, 154, 154, 167, 167, 207, 207, 252, 252, 362, 362]}, "dispersion_cm-1": {"(ζ, 0, 0)": {"ζ = 0": [0, 0, 0, 41, 45, 51, 69, 69, 69, 75, 82, 93, 98, 100, 101, 103, 104, 110, 131, 147, 148, 152, 168, 175, 218, 219, 225, 228, 370, 386], "ζ = 1/4*": [17, 22, 39, 39, 49, 51, 57, 63, 73, 79, 84, 91, 96, 100, 101, 102, 104, 111, 130, 147, 148, 151, 167, 174, 216, 223, 226, 228, 373, 384], "ζ = 1/2": [26, 34, 36, 44, 51, 58, 58, 66, 70, 81, 85, 86, 91, 99, 103, 103, 107, 111, 131, 147, 148, 148, 165, 174, 215, 225, 227, 227, 377, 379]}, "(0, ζ, 0)": {"ζ = 0": [0, 0, 0, 41, 45, 51, 65, 69, 69, 77, 78, 89, 93, 100, 100, 101, 104, 110, 131, 148, 152, 158, 168, 172, 218, 219, 228, 250, 357, 370], "ζ = 1/4*": [40, 41, 49, 50, 57, 59, 65, 72, 72, 85, 90, 93, 96, 102, 103, 104, 110, 115, 123, 137, 152, 157, 168, 168, 210, 211, 240, 253, 358, 367], "ζ = 1/2": [52, 52, 56, 56, 65, 65, 70, 70, 83, 83, 94, 94, 100, 100, 109, 109, 115, 115, 126, 126, 156, 156, 166, 166, 206, 206, 252, 252, 362, 362]}, "(0, 0, ζ)": {"ζ = 0": [0, 0, 0, 41, 45, 51, 66, 69, 69, 75, 83, 90, 93, 100, 101, 104, 105, 110, 131, 147, 148, 152, 168, 172, 219, 225, 228, 247, 362, 370], "ζ = 1/4*": [15, 20, 29, 43, 47, 49, 66, 67, 68, 74, 81, 89, 90, 97, 102, 104, 104, 111, 134, 147, 148, 148, 167, 173, 225, 226, 228, 244, 363, 370], "ζ = 1/2": [24, 34, 37, 39, 51, 54, 66, 66, 66, 73, 77, 84, 90, 96, 103, 104, 105, 111, 138, 143, 148, 148, 166, 173, 227, 227, 235, 237, 363, 370]}}, "density_of_states": {"bin_width_cm-1": 20, "percent_of_modes": [0, 3, 15, 12, 14, 15, 5, 8, 7, 0, 5, 4, 4, 0, 0, 0, 0, 1, 5, 0]}, "mean_frequency_cm-1": 132, "mean_frequency_by_element_cm-1": {"Sr": 103, "Zn": 137, "Bi": 70, "P": 244}, "debye_temperature_of_the_mean_frequency_K": 252, "widest_gap_cm-1": 104, "branch_groups": [{"branches": 24, "range_cm-1": [0, 175], "kinetic_energy_percent": {"Sr": 48, "Bi": 25, "Zn": 23}}, {"branches": 4, "range_cm-1": [206, 253], "kinetic_energy_percent": {"P": 87, "Sr": 12}}, {"branches": 2, "range_cm-1": [357, 386], "kinetic_energy_percent": {"P": 77, "Zn": 21}}], "zero_point_energy_meV_per_atom": 24.5, "vibrational_free_energy_meV_per_atom": {"50 K": 23, "100 K": 17, "200 K": -10, "298 K": -48, "600 K": -207, "1000 K": -478}, "vibrational_entropy_J_per_K_mol_atoms": {"50 K": 7.2, "100 K": 17.7, "200 K": 32.2, "298 K": 41.5, "600 K": 58.5, "1000 K": 71.1}, "isochoric_heat_capacity_J_per_K_mol_atoms": {"50 K": 11.5, "100 K": 18.5, "200 K": 22.7, "298 K": 23.8, "600 K": 24.7, "1000 K": 24.8}, "isochoric_specific_heat_at_298_K_J_per_g_K": 0.248, "mean_on_site_force_constant_N_per_m": {"Sr": 64, "Zn": 95, "Bi": 76, "P": 122}, "rms_displacement_along_one_axis_at_298_K_Å": {"Sr": 0.116, "Zn": 0.12, "Bi": 0.112, "P": 0.106}, "rms_displacement_along_one_axis_at_0_K_Å": {"Sr": 0.047, "Zn": 0.05, "Bi": 0.037, "P": 0.053}, "rms_displacement_by_axis_at_298_K_Å": {"Sr": {"a": 0.132, "b": 0.105, "c": 0.11}, "Zn": {"a": 0.111, "b": 0.118, "c": 0.135}, "Bi": {"a": 0.117, "b": 0.096, "c": 0.123}, "P": {"a": 0.108, "b": 0.1, "c": 0.114}}}, "ground_state": {"method": "r²SCAN+rVV10", "program": "dft", "energy_above_hull_meV_per_atom": 3, "magnetic_order": "none"}, "notes_on_the_results": {"notes": ["The zone's boundary is listed only where a wave doubles the cell. The softest mode there has 49% of its kinetic energy on Bi, 27% on Sr and 18% on Zn, and moves the atoms mostly along a."]}, "run_times": {"this_property": ["r²SCAN+rVV10 single point, 83 runs: from 13 s (10 atoms, 192 k-points) to 49 s (20 atoms, 96 k-points) on 16 vCPUs (AMD EPYC), summing to 46 min.", "r²SCAN DFPT permittivity and Born charges with their ground state (10 atoms, 120 k-points, further k-points of its own for the field's response): 2.2 min on 16 vCPUs (AMD EPYC).", "phonopy, phonon spectrum and thermal properties from given force constants (10 atoms): 3 s on 4 vCPUs (AMD EPYC).", "phonopy, phonon density of states from given force constants (10 atoms): 2 s on 4 vCPUs (AMD EPYC).", "phonopy, phonon dispersion from given force constants (10 atoms): 2 s on 4 vCPUs (AMD EPYC).", "Together these used 13 vCPU-hours."]}}